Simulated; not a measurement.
{"series": "Core levels of the products of the adsorption of compounds of Mo on bare Al(111)", "what_changes": "the ligands", "about": "These values are gathered from the members' own records, and the series may have further members that aren't given here. A pair of members is compared in the methods that have both. The methods disagree on it if two put it in opposite orders, each by more than any stated margin, and it's otherwise too close to tell if one is within that margin. Signs are counted likewise. A percentage is null where the mean size is within the margin. Agreement between methods doesn't show that they're right.", "quantities": [{"quantity": "Mo 3d5/2 binding energy from the Fermi level, in eV", "methods_and_checks": ["Plane-wave PAW DFT in VASP 6.6.1, as the difference of total energies with and without a core hole, corrected on a surface for the hole's periodic images. Each functional takes the same structure, which r²SCAN+rVV10 in our DFT code relaxed, mostly from a learned potential's proposal. Each element's binding energies are tied to one measured line, so the functionals' agreement on their size shows little, and it's their changes between members that test them. The runs have a frozen core, and on our test molecules r²SCAN's 2p shifts of Al, Si, P and S were on average 6 to 7% larger than all-electron PySCF's, by up to 0.6 eV, and some metals' were off by as large a share or more. A small shift whose initial- and final-state parts nearly cancel can be off by a larger one. A member with unlike atoms of an element gives the sort that its note names. Unless the quantity names an element, that atom can be of another element from one member to the next, as the one that binds comes first. Outside metals each face has its own zero, its vacuum level, so a change of binding energy between faces includes that of their potentials, and spectra wouldn't show it as it stands. Members can differ in their site and coverage, and their own records have the known errors."], "members": [{"member": "MoO2Cl2", "note": "3d5/2 of Mo in Cl2MoO2, bonded to 2 Cl and 2 O, and to 3 Al of the surface; its sort is unchecked against measurements", "r²SCAN": 227.54, "RPBE": 227.54, "PBEsol": 227.55}, {"member": "MoF6", "note": "3d5/2 of Mo in F4Mo, bonded to 4 F, and to Al of the surface; its sort is unchecked against measurements", "r²SCAN": 228.49, "RPBE": 228.41, "PBEsol": 228.4}, {"member": "Mo(CO)6", "note": "", "r²SCAN": 227.98, "RPBE": 227.99, "PBEsol": 227.95}], "agreement": {"margin": 0.1, "all methods": {"on_each_member's_sign": {"agree": 3, "disagree": 0}, "on_each_pair's_order": {"agree": 3, "disagree": 0}}, "RPBE against r²SCAN": {"on_each_member's_sign": {"agree": 3, "disagree": 0}, "on_each_pair's_order": {"agree": 3, "disagree": 0}, "mean_difference": -0.0233, "mean_absolute_difference_as_percent_of_the_mean_size": 0.0, "mean_absolute_difference_in_changes_between_members_as_percent_of_their_mean_size": 9.5}, "PBEsol against r²SCAN": {"on_each_member's_sign": {"agree": 3, "disagree": 0}, "on_each_pair's_order": {"agree": 3, "disagree": 0}, "mean_difference": -0.0367, "mean_absolute_difference_as_percent_of_the_mean_size": 0.0, "mean_absolute_difference_in_changes_between_members_as_percent_of_their_mean_size": 10.5}}}, {"quantity": "shift of the named atom's line from the free molecule's, in eV", "methods_and_checks": ["Plane-wave PAW DFT in VASP 6.6.1, as the difference of total energies with and without a core hole, corrected on a surface for the hole's periodic images. Each functional takes the same structure, which r²SCAN+rVV10 in our DFT code relaxed, mostly from a learned potential's proposal. Each element's binding energies are tied to one measured line, so the functionals' agreement on their size shows little, and it's their changes between members that test them. The runs have a frozen core, and on our test molecules r²SCAN's 2p shifts of Al, Si, P and S were on average 6 to 7% larger than all-electron PySCF's, by up to 0.6 eV, and some metals' were off by as large a share or more. A small shift whose initial- and final-state parts nearly cancel can be off by a larger one. A member with unlike atoms of an element gives the sort that its note names. Unless the quantity names an element, that atom can be of another element from one member to the next, as the one that binds comes first. Outside metals each face has its own zero, its vacuum level, so a change of binding energy between faces includes that of their potentials, and spectra wouldn't show it as it stands. Members can differ in their site and coverage, and their own records have the known errors."], "members": [{"member": "MoO2Cl2", "note": "3d5/2 of Mo in Cl2MoO2, bonded to 2 Cl and 2 O, and to 3 Al of the surface; counted from free MoO2Cl2's Mo bonded to 2 O and 2 Cl; its sort is unchecked against measurements", "r²SCAN": -8.01, "RPBE": -7.65, "PBEsol": -7.49}, {"member": "MoF6", "note": "3d5/2 of Mo in F4Mo, bonded to 4 F, and to Al of the surface; counted from free MoF6's Mo bonded to 6 F; its sort is unchecked against measurements", "r²SCAN": -11.12, "RPBE": -10.54, "PBEsol": -10.41}, {"member": "Mo(CO)6", "note": "", "r²SCAN": -2.8, "RPBE": -2.76, "PBEsol": -2.75}], "agreement": {"margin": 0.1, "all methods": {"on_each_member's_sign": {"agree": 3, "disagree": 0}, "on_each_pair's_order": {"agree": 3, "disagree": 0}}, "RPBE against r²SCAN": {"on_each_member's_sign": {"agree": 3, "disagree": 0}, "on_each_pair's_order": {"agree": 3, "disagree": 0}, "mean_difference": 0.327, "mean_absolute_difference_as_percent_of_the_mean_size": 4.5, "mean_absolute_difference_in_changes_between_members_as_percent_of_their_mean_size": 6.5}, "PBEsol against r²SCAN": {"on_each_member's_sign": {"agree": 3, "disagree": 0}, "on_each_pair's_order": {"agree": 3, "disagree": 0}, "mean_difference": 0.427, "mean_absolute_difference_as_percent_of_the_mean_size": 5.8, "mean_absolute_difference_in_changes_between_members_as_percent_of_their_mean_size": 7.9}}}, {"quantity": "O 1s binding energy from the Fermi level, in eV", "methods_and_checks": ["Plane-wave PAW DFT in VASP 6.6.1, as the difference of total energies with and without a core hole, corrected on a surface for the hole's periodic images. Each functional takes the same structure, which r²SCAN+rVV10 in our DFT code relaxed, mostly from a learned potential's proposal. Each element's binding energies are tied to one measured line, so the functionals' agreement on their size shows little, and it's their changes between members that test them. The runs have a frozen core, and on our test molecules r²SCAN's 2p shifts of Al, Si, P and S were on average 6 to 7% larger than all-electron PySCF's, by up to 0.6 eV, and some metals' were off by as large a share or more. A small shift whose initial- and final-state parts nearly cancel can be off by a larger one. A member with unlike atoms of an element gives the sort that its note names. Unless the quantity names an element, that atom can be of another element from one member to the next, as the one that binds comes first. Outside metals each face has its own zero, its vacuum level, so a change of binding energy between faces includes that of their potentials, and spectra wouldn't show it as it stands. Members can differ in their site and coverage, and their own records have the known errors."], "members": [{"member": "MoO2Cl2", "note": "1s of O in Cl2MoO2, bonded to Mo, and to 3 Al of the surface; its sort is unchecked against measurements", "r²SCAN": 531.18, "RPBE": 531.13, "PBEsol": 531.36}, {"member": "Mo(CO)6", "note": "1s of O, bonded to 3 Al of the surface; its sort is unchecked against measurements", "r²SCAN": 530.88, "RPBE": 530.81, "PBEsol": 531.02}], "agreement": {"margin": 0.1, "all methods": {"on_each_member's_sign": {"agree": 2, "disagree": 0}, "on_each_pair's_order": {"agree": 1, "disagree": 0}}, "RPBE against r²SCAN": {"on_each_member's_sign": {"agree": 2, "disagree": 0}, "on_each_pair's_order": {"agree": 1, "disagree": 0}, "mean_difference": -0.06, "mean_absolute_difference_as_percent_of_the_mean_size": 0.0, "mean_absolute_difference_in_changes_between_members_as_percent_of_their_mean_size": 6.7}, "PBEsol against r²SCAN": {"on_each_member's_sign": {"agree": 2, "disagree": 0}, "on_each_pair's_order": {"agree": 1, "disagree": 0}, "mean_difference": 0.16, "mean_absolute_difference_as_percent_of_the_mean_size": 0.0, "mean_absolute_difference_in_changes_between_members_as_percent_of_their_mean_size": 13.3}}}, {"quantity": "shift from the substrate's own line, of a surface atom that the species has changed, in eV", "methods_and_checks": ["Plane-wave PAW DFT in VASP 6.6.1, as the difference of total energies with and without a core hole, corrected on a surface for the hole's periodic images. Each functional takes the same structure, which r²SCAN+rVV10 in our DFT code relaxed, mostly from a learned potential's proposal. Each element's binding energies are tied to one measured line, so the functionals' agreement on their size shows little, and it's their changes between members that test them. The runs have a frozen core, and on our test molecules r²SCAN's 2p shifts of Al, Si, P and S were on average 6 to 7% larger than all-electron PySCF's, by up to 0.6 eV, and some metals' were off by as large a share or more. A small shift whose initial- and final-state parts nearly cancel can be off by a larger one. A member with unlike atoms of an element gives the sort that its note names. Unless the quantity names an element, that atom can be of another element from one member to the next, as the one that binds comes first. Outside metals each face has its own zero, its vacuum level, so a change of binding energy between faces includes that of their potentials, and spectra wouldn't show it as it stands. Members can differ in their site and coverage, and their own records have the known errors."], "members": [{"member": "MoO2Cl2", "note": "2p3/2 of surface Al bonded to 2 Al, and to 2 O and Cl of the species; its sort is unchecked against measurements", "r²SCAN": 1.2, "RPBE": 1.16, "PBEsol": 1.11}, {"member": "MoF6", "note": "2p3/2 of surface Al bonded to 6 Al, and to F of the species; the mean of 1 at 0.22 and 2 at 0.63 in r²SCAN; its sort is unchecked against measurements", "r²SCAN": 0.5, "RPBE": 0.51, "PBEsol": 0.5}, {"member": "Mo(CO)6", "note": "2p3/2 of surface Al bonded to 9 Al, and to O of the species; its sort is unchecked against measurements", "r²SCAN": 0.43, "RPBE": 0.43, "PBEsol": 0.43}], "agreement": {"margin": 0.1, "all methods": {"on_each_member's_sign": {"agree": 3, "disagree": 0}, "on_each_pair's_order": {"agree": 2, "disagree": 0, "too_close_to_tell": 1}}, "RPBE against r²SCAN": {"on_each_member's_sign": {"agree": 3, "disagree": 0}, "on_each_pair's_order": {"agree": 2, "disagree": 0, "too_close_to_tell": 1}, "mean_difference": -0.01, "mean_absolute_difference_as_percent_of_the_mean_size": 2.3, "mean_absolute_difference_in_changes_between_members_as_percent_of_their_mean_size": 6.5}, "PBEsol against r²SCAN": {"on_each_member's_sign": {"agree": 3, "disagree": 0}, "on_each_pair's_order": {"agree": 2, "disagree": 0, "too_close_to_tell": 1}, "mean_difference": -0.03, "mean_absolute_difference_as_percent_of_the_mean_size": 4.2, "mean_absolute_difference_in_changes_between_members_as_percent_of_their_mean_size": 11.7}}}]}